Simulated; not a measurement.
{"formula": "As2Te3", "space_group": "C2/m", "property": "relaxed structure and ground state", "method": {"name": "rVV10", "program": "VASP 6.6.1", "in_general": "The crystal is relaxed with density functional theory in VASP, a plane-wave PAW code, using rVV10, a nonlocal van der Waals functional, with spin. DFT starts from a learned potential's guess (PET-MAD or PET-OMat) where that lies near the starting structure, and from the starting structure too where the guess goes far. A few collinear magnetic orders are tried wherever a moment survives, and the relaxation keeps the starting symmetry unless such an order lowers it. All this is at 0 K, for perfectly ordered crystals, without zero-point energy, spin–orbit coupling or a Hubbard U. VASP gives the energies, forces and stresses, and our own optimiser moves the atoms and the cell, with the stress corrected for the finite cutoff.", "caveats": ["Spin–orbit coupling, which is left out, may narrow or close this gap. In our tests on 257 tellurides, pooled over methods from PBE and r²SCAN to hybrids and G₀W₀, it took 0.2 eV off the gap in the median, and up to 0.6."]}, "values": {"volume_Å3_per_atom": 30.66, "density_g_per_cm3": 5.77, "formation_energy_eV_per_atom": 0.0, "band_gap_eV": 0.32, "least_direct_gap_eV": 0.41, "magnetic_order": "none"}, "structure": {"cell": {"a": 14.585, "b": 4.138, "c": 10.226, "beta": 96.48}, "sites": [["As", "4i", 0.1165, 0, 0.44], ["As", "4i", 0.2971, 0, 0.8595], ["Te", "4i", 0.1251, 0, 0.9649], ["Te", "4i", 0.2812, 0, 0.339], ["Te", "4i", 0.4695, 0, 0.7149]], "relaxed_in": "rVV10", "starting_structure": "a measured one from the Crystallography Open Database", "before_relaxation": {"space_group": "C2/m", "cell": {"a": 14.337, "b": 4.015, "c": 9.887, "beta": 95.06}, "sites": [["As", "4i", 0.1129, 0, 0.4404], ["As", "4i", 0.299, 0, 0.8592], ["Te", "4i", 0.1253, 0, 0.9637], ["Te", "4i", 0.278, 0, 0.3406], ["Te", "4i", 0.4711, 0, 0.7116]]}}, "measured": ["Measured at 300 K: a = 14.337 Å, b = 4.015 Å, c = 9.887 Å and β = 95.06° (Morin et al., Inorganic Chemistry 54, 9936, 2015; COD 9017478). The relaxed volume is 8.2% larger. In the measured cell, the relaxed fractional coordinates put every atom within 0.06 Å of its measured place."], "notes_on_the_results": {"notes": ["Relaxed As₂Te₃: space group C2/m, 10 atoms in the primitive cell, 30.66 Å³ per atom, 5.77 g/cm³", "Neighbours: As1 has 3 Te (1 at 2.72 and 2 at 2.81 Å). As2 has 6 Te at 2.84 to 3.06 Å. Te1 has 3 As (1 at 2.84 and 2 at 2.89 Å). Te2 has 3 As (1 at 2.72 and 2 at 3.03 Å). Te3 has 3 As (2 at 2.81 and 1 at 3.06 Å).", "The strongest bonds, judged by their lengths, form chains, and the shortest contact between those is As–Te at 3.29 Å.", "DFT ends in this structure both from the starting structure and from a learned potential's guess.", "Formation energy: 0.000 eV per atom, from grey As (space group R-3m) and trigonal Te (space group P3_121).", "Magnetism: no moments survive from a start with parallel spins.", "Band gap (rVV10): 0.32 eV, indirect, from a point near k = (0.07, 0, 0.25) to the zone-boundary point k = (1, 0, −0.5). The least direct gap is 0.41 eV, at a point near k = (0.07, 0, 0.26). Spin–orbit coupling, which is left out, may narrow or close this gap. In our tests on 257 tellurides, pooled over methods from PBE and r²SCAN to hybrids and G₀W₀, it took 0.2 eV off the gap in the median, and up to 0.6. Here k is in the reciprocal axes of the conventional cell."]}, "run_times": {"this_calculation": ["VASP, rVV10 single point, 2 runs (10 atoms, 25 k-points, spin-polarised, light settings): 30 to 56 s each on 16 vCPUs.", "The learned potential PET-OMat, finite-difference Hessian to precondition DFT's relaxation, 4 runs (10 atoms): 7 to 9 s each on 4 vCPUs, summing to 34 s.", "VASP, rVV10 relaxation, 4 runs (10 atoms): from 2.3 min (36 k-points, 3 steps) to 8.8 min (36 k-points, 8 steps) on 16 vCPUs, summing to 20 min.", "VASP, rVV10 single point with band energies (10 atoms, 80 k-points, bands at 273 k-points): 5.9 min on 16 vCPUs (AMD EPYC).", "Together these used 7.5 vCPU-hours."]}}